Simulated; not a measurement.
{"formula": "Ni5GaS", "space_group": "P4/mmm", "property": "plasma frequency and Fermi velocity", "method": {"name": "r²SCAN", "program": "The DFT code and BoltzTraP2 26.3.1", "known_error": "In our tests on 28 metals, its plasma frequencies missed the measured ones by 13% in the median and were mostly too high, most of all in the magnets Fe and FeSn, at 1.7 and 2.6 times the measured."}, "notes": ["BoltzTraP2 interpolated the bands from 581 irreducible k-points. The sums over the Fermi surface are at 300 K, without spin–orbit coupling. The plasma frequency is Drude's, unscreened. All electrons are taken to have one mean free path λ, which isn't calculated. Correlations that make electrons heavier are left out."], "values": {"plasma_frequency_eV": 2.89, "rms_fermi_velocity_1e5_m_per_s": 2.54, "resistivity_times_mean_free_path_1e-16_ohm_m2": 16.7, "lowest_plasma_frequency_eV": 2.8, "highest_plasma_frequency_eV": 2.93, "resistivity_times_mean_free_path_along_best_axis_1e-16_ohm_m2": 15.6, "resistivity_times_mean_free_path_along_worst_axis_1e-16_ohm_m2": 19.2}, "structure": {"cell": {"a": 3.575, "c": 6.195}, "sites": [["Ni", "1a", 0, 0, 0], ["Ni", "4i", 0, 0.5, 0.2856], ["Ga", "1c", 0.5, 0.5, 0], ["S", "1b", 0, 0, 0.5]], "relaxed_in": "r²SCAN", "starting_structure": "a calculated one, made by putting other elements into a structure from the Materials Project or the Crystallography Open Database and relaxing it with the learned potential PET-OMat"}, "ground_state": {"method": "r²SCAN", "program": "dft", "energy_above_hull_meV_per_atom": 16, "magnetic_order": "none"}, "notes_on_the_results": {"notes": ["The plasma frequency is 2.93 eV in the ab plane and 2.80 along c, with a root mean square of 2.89. On their own k-mesh, these sums have 0.56 states per eV and atom at the Fermi level.", "The resistivity times λ is 15.6 × 10⁻¹⁶ Ω m² in the ab plane and 19.2 along c, with a harmonic mean of 16.7."]}, "run_times": {"this_property": ["r²SCAN single point with band energies, 4 runs (7 atoms, 576 k-points): from 15 s (bands at 105 k-points) to 24 s (bands at 320 k-points) on 4 vCPUs, summing to 78 s.", "r²SCAN single point with band energies (7 atoms, 576 k-points, bands at 581 k-points): 10 s on 16 vCPUs (AMD EPYC).", "BoltzTraP2, band interpolation and Boltzmann transport, 3 runs (7 atoms, 7 bands): from 5 s (250 irreducible k-points) to 7 s (581 irreducible k-points) on 4 vCPUs (AMD EPYC), summing to 18 s.", "Together these used 9.1 vCPU-minutes."]}}